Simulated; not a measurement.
{"formula": "Rb3MoH7", "space_group": "Fmm2", "property": "relaxed structure and formation energy", "method": {"name": "r²SCAN", "program": "dft", "known_error": "On compounds other than oxides and halides in our tests, it missed measured formation enthalpies by 0.06 eV per atom and volumes by 1.6% on average. Its competing phases and elements may have used any of our builds. Put on one zero, their energies agreed within 0.13 meV per atom in nine of ten, but about one magnetic run in fifty ended in another state."}, "notes": ["A learned potential took the relaxation's first steps, and DFT finished it. No distortion of lower symmetry was looked for, except any that an order of spins or orbitals brings, so the crystal may be unstable against one.", "The hull is built from a list of measured and predicted phases of these elements, in the same method. Most of those were relaxed by a learned potential and then loosely by DFT, which in a few left the potential's cell as it was.", "In our tests the cohesive energies of 22 transition metals missed by 0.4 eV per atom on average, and a compound carries its elements' errors in proportion.", "The formation energy leaves out zero-point energy, which matters with so much hydrogen.", "A label such as Rb1 counts that element's sites, in the structure's order.", "The formation energy is relative to bcc Rb, bcc Mo and H₂ molecules.", "Our list of phases has no other structure of this formula, so none was compared.", "Its gap is called direct or indirect in the zone of the magnetic cell, which is twice as large as the crystal's primitive cell and folds its bands.", "r²SCAN can choose the wrong magnetic order, or give one to a crystal that really has none."], "caution": "Some of these results are doubtful; see the notes after them.", "values": {"formation_energy_eV_per_atom": -0.211, "energy_above_hull_meV_per_atom": 33, "cohesive_energy_eV_per_atom": 2.41, "band_gap_eV": 2.22, "gap_is_direct": true, "least_direct_gap_eV": 2.22, "density_g_per_cm3": 3.24, "volume_Å3_per_atom": 16.76, "magnetic_order": "antiferromagnetic", "kind_of_order_is_decided_in_this_method": true, "net_moment_μB_per_formula_unit": 0.0, "dimensions_of_bonding": 3, "is_polar": true, "nearest_neighbours_Å": {"Mo–H": 1.77, "Rb–H": 2.74}, "neighbours": {"Rb1": "7 H at 2.76 to 2.92 Å", "Rb2": "10 H at 2.74 to 3.27 Å", "Mo": "7 H at 1.77 to 1.87 Å [MoH₇ pentagonal bipyramid]", "H1": "1 Mo at 1.82 Å and 5 Rb (1 at 2.76 and 4 at 3.27 Å)", "H2": "1 Mo at 1.87 Å and 5 Rb (1 at 2.81, 2 at 3.13 and 2 at 3.21 Å)", "H3 and H4": "1 Mo at 1.77 to 1.80 Å and 3 Rb at 2.74 to 2.96 Å"}, "shortest_distances_of_other_pairs_Å": {"Rb–Rb": 3.84, "Rb–Mo": 3.89}, "lowest_mixture_of_other_formulas": [{"formula": "Rb3MoH8", "space_group": "I-42m", "share_of_atoms": 0.873, "formation_energy_eV_per_atom": -0.247, "structure_is_from": "Alexandria"}, {"formula": "RbH", "space_group": "Fm-3m", "share_of_atoms": 0.109, "formation_energy_eV_per_atom": -0.257, "structure_is_from": "the Materials Project"}, {"formula": "Mo", "share_of_atoms": 0.018}], "energy_above_that_mixture_meV_per_atom": 33}, "structure": {"cell": {"a": 8.992, "b": 9.353, "c": 8.77}, "sites": [["Rb", "4a", 0, 0, 0], ["Rb", "8b", 0.25, 0.25, 0.2337], ["Mo", "4a", 0, 0, 0.4784], ["H", "4a", 0, 0, 0.6855], ["H", "8c", 0, 0.2003, 0.4772], ["H", "8d", 0.1119, 0, 0.3123], ["H", "8d", 0.1925, 0, 0.5351]], "relaxed_in": "r²SCAN", "before_relaxation": {"source": "a calculated one from the Alexandria database", "space_group": "Fmm2", "cell": {"a": 8.963, "b": 9.326, "c": 8.743}, "sites": [["Rb", "4a", 0, 0, 0], ["Rb", "8b", 0.25, 0.25, 0.235], ["Mo", "4a", 0, 0, 0.4801], ["H", "4a", 0, 0, 0.6882], ["H", "8c", 0, 0.2012, 0.4784], ["H", "8d", 0.1127, 0, 0.3127], ["H", "8d", 0.1937, 0, 0.5373]]}}, "notes_on_the_results": {"notes": ["Without a U, the gap in r²SCAN of a compound with moments on an open d shell can be several times too narrow."]}, "run_times": {"relaxation_and_ground_state": ["The learned potential PET-MAD, first guess at the structure, which DFT may not use (11 atoms): 12 s on 4 vCPUs (AMD EPYC).", "r²SCAN single point, 10 runs: from 5 s (11 atoms, 45 k-points, light settings) to 31 s (11 atoms, 6×6×6 k-mesh, spin-polarised) on 4 vCPUs (Intel Xeon), summing to 2.6 min.", "r²SCAN single point, 2 runs (22 atoms, spin-polarised): 14 s (32 k-points, light settings) and 15 s (108 k-points) on 16 vCPUs (Intel Xeon).", "r²SCAN relaxation (11 atoms, 4×4×4 k-mesh, spin-polarised, 6 steps): 9 s on 16 vCPUs (Intel Xeon).", "r²SCAN single point with band energies, 2 runs (22 atoms, 108 k-points, spin-polarised): 23 s (bands at 20 k-points) and 44 s (bands at 59 k-points) on 16 vCPUs (Intel Xeon).", "Together these used 39 vCPU-minutes."]}}